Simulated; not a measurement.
{"film": "amorphous SiOₓ with x = 1.5", "guest": "Au", "charge": "+1", "method": "Plane-wave PAW DFT in our DFT code, at Γ, in fixed periodic cells with one added atom of the guest. Many starts were proposed by a learned potential, and r²SCAN found every structure here, with a cutoff of 330 eV, coarse grids and a held total spin. Energies are single points at those structures, with a free spin and the program's search for lower electronic states, in r²SCAN, r²SCAN+rVV10 and PBEsol at 570 eV, and in HSE06 and DD-PBE0 at 510 eV. (The cutoffs are smooth, and the program's warnings quote their upper ends, 10% higher.) Another method may prefer another site, spin or path than r²SCAN's. DD-PBE0 is PBE0 with 1/ε∞ of exact exchange, here 0.39. A full shell with a wide gap was tested for a magnetic state only in r²SCAN. There is no spin–orbit coupling, and no thermal or zero-point term. A cell's highest filled and lowest empty Kohn–Sham levels are given where they lie at the guest, shifted for its images, which can put them outside the gap.", "cells": "The film is modelled by 5 periodic cells, with no surface, which were chosen from 12 for a low energy and a wide gap. Each was built from chosen groups, with no dangling bond, by Wooten, Winer and Weaire's bond switching on our own rough springs, at a chosen 2.2 g/cm³, so its chemistry is assumed, and a deposited film has more defects. The learned potential PET-MAD-S 1.6 then relaxed each, with or without a brief anneal, and kept whichever of 60 or more local disturbances lowered it, and r²SCAN+rVV10 relaxed it to zero stress. This record uses 2 of them.", "check_against_measurements": "This film and charge haven't been checked. In the method's main check, which it missed, singly charged ions' barriers in SiO₂ and As₂Se₃ were about a quarter too low. Six looser comparisons were from 56% too low to 31% too high, and four disputed or doubtful measurements were missed by factors of 2 to 9.", "known_errors": "Cells' barriers scatter by a median 21% of their mean. A missed chain leaves a barrier too high, and a missed site too low. Searched twice as hard from another seed, 11 barriers under 2.8 eV moved by a mean of 7% (37% at worst). Higher ones are usually too high: 11 moved by a mean of 12% (39% at worst), mostly downwards. The RPA, at r²SCAN's structures, differed from 113 full shells' barriers by a mean of 4%, and VASP's r²SCAN from 14 barriers by 1%. In cells four times as large, 9 barriers at charge +1 moved by a mean of 1.4%, and 3 other saddles weren't found again. Real films have rarer and deeper traps, and other defects, than a few small cells do.", "film_alone": {"atoms_in_a_cell": {"Si": 44, "O": 66}, "density_g_per_cm3": 2.22, "r²SCAN_permittivity_at_Γ_as_a_median_of_three_cells": {"static": 4.45, "optical": 2.58}, "gap_at_Γ_eV": {"r²SCAN": 3.25, "r²SCAN+rVV10": 3.2, "PBEsol": 2.83, "HSE06": 4.02, "DD-PBE0": 5.84}}, "definitions": "A cell's barrier is the highest top on the lowest chain of hops found that takes the guest from its lowest site to a site at least 10 Å away, and counts from the lowest site. The search, in r²SCAN, pulled the guest from the low sites in many directions, ran elastic bands between some of them, converged the saddles that mattered, and relaxed to both sides of each. The other methods were run only at the first site and r²SCAN's one or two highest tops, so they can miss their own highest. It's that atom's own barrier, with no field and no other defect. The charge is the whole cell's, and the barrier has no correction for its images. The film's strain energy is that of its atoms as they stand, with the guest taken away, over the untouched film. Its lasting change compares the last site with the first, each emptied and relaxed. Two of the film's atoms count as bonded up to 0.33 Å over their covalent radii's sum, unless both are Si, Ge, B or P and they share two or more N, O or C neighbours. A bond is listed as broken or made only if their distance also changes by over 0.5 Å, and a metal's contacts with metals, Si or Ge aren't listed.", "this_charge's_mean_energy_over_the_stablest_at_mid-gap_eV": {"r²SCAN": 0.0, "HSE06": 0.0}, "mean_barrier_eV": {"r²SCAN": 2.44, "r²SCAN+rVV10": 2.41, "PBEsol": 2.14, "HSE06": 2.37, "DD-PBE0": 2.45}, "methods_spread_percent_of_r²SCAN's": 13, "methods_agree_on_the_cells'_order": false, "rates": {"about": "log₁₀ of the rate a second of such a move, from each method's mean barrier, with an assumed prefactor of 10¹³ a second, no field, and the film and the charge unchanged. An error of 0.2 eV is 1.5 powers of ten at 400 °C.", "100 °C": {"r²SCAN": -20.0, "r²SCAN+rVV10": -19.5, "PBEsol": -15.9, "HSE06": -19.0, "DD-PBE0": -20.1, "r²SCAN's_slowest_and_fastest_cells": [-20.0, -19.8]}, "400 °C": {"r²SCAN": -5.3, "r²SCAN+rVV10": -5.0, "PBEsol": -3.0, "HSE06": -4.7, "DD-PBE0": -5.3, "r²SCAN's_slowest_and_fastest_cells": [-5.3, -5.2]}}, "by_cell": {"cell 1": {"search": "7 paths that a learned potential proposed, 164 pulls (32 of them drawing together atoms of the film that had lost a bond) and 14 bands met 128 sites and 25 converged saddles, in 8,047 force calls, of which the last 3,821 gained little or nothing.", "barrier_eV": {"r²SCAN": 2.43, "r²SCAN+rVV10": 2.37, "PBEsol": 1.83, "HSE06": 2.48, "DD-PBE0": 2.67}, "r²SCAN": {"lowest_site": {"film's_bonds_changed": {"broken": {"Si–Si": 2, "Si–O": 1}, "made": {"Si–O": 1}}, "neighbours_Å": "Si 2.29, Si 2.36, O 2.39", "cell's_moment_μB": 0, "lowest_empty_level": {"over_the_film's_valence_edge_eV": 1.87, "share_on_the_guest": 0.3}, "film's_strain_energy_eV": 2.36, "atoms_within_3.6_Å_of_the_guest_xyz": "Si -0.47 1.06 -1.97; Si -2.06 -1.07 -0.39; O 1.67 -1.09 1.31; O -1.87 -1.55 1.15; O 0.34 0.43 2.92; O 1.00 1.09 -2.67; O 1.59 -1.50 -2.27; O -1.15 2.49 -1.75; O -1.44 0.17 -2.93; Si 1.64 -0.52 2.87; O -2.09 2.59 0.78"}, "highest_top": {"distance_from_the_lowest_site_Å": 1.8, "film's_bonds_changed_since_then": {"broken": {"Si–Si": 1}, "made": {"Si–Si": 1}}, "neighbours_Å": "Si 2.31, O 2.53, Si 2.59, Si 2.59, Si 2.98", "cell's_moment_μB": 0, "film's_strain_energy_eV": 4.09, "atoms_within_3.6_Å_of_the_guest_xyz": "Si 1.03 -1.43 -1.48; O 1.28 0.42 2.14; Si -0.95 2.16 -1.07; Si -2.51 0.65 0.13; O 0.66 2.09 -1.58; O -2.13 0.23 1.69; Si 2.48 -0.47 1.43; Si -2.41 -1.26 -1.23; Si 1.67 -2.43 0.47; O -1.58 -2.53 -0.55; O 2.14 -0.40 -2.24; Si -0.65 -2.96 0.75; Si 1.36 1.06 -2.67; O 3.24 0.51 0.38; O -1.22 -2.26 2.11; O -1.93 -0.81 -2.75; O -1.80 1.82 -2.43; O 0.41 -2.29 -2.73"}, "hops": [{"top_eV": 2.43, "neighbours_at_the_top_Å": "Si 2.31, O 2.53, Si 2.59, Si 2.59, Si 2.98", "next_site_eV": 0.79, "neighbours_there_Å": "Si 2.33, Si 2.33, O 2.59, Si 3.05", "guest_moves_Å": 2.0, "film's_largest_move_Å": 2.3, "lesser_sites_passed": 3}, {"top_eV": 2.12, "neighbours_at_the_top_Å": "Si 2.36, O 2.38, Si 2.44, O 2.46", "next_site_eV": 1.08, "neighbours_there_Å": "Si 2.31, Si 2.40, O 2.60", "guest_moves_Å": 4.3, "film's_largest_move_Å": 1.1, "lesser_sites_passed": 3}, {"top_eV": 2.1, "neighbours_at_the_top_Å": "O 2.15, O 2.36, O 2.52", "next_site_eV": 1.33, "neighbours_there_Å": "O 2.08, O 2.10", "guest_moves_Å": 5.9, "film's_largest_move_Å": 0.5, "lesser_sites_passed": 4}, {"top_eV": 2.13, "neighbours_at_the_top_Å": "O 2.31, O 2.36, Si 2.60", "next_site_eV": 0.89, "neighbours_there_Å": "O 2.26, Si 2.30, Si 2.32", "guest_moves_Å": 3.2, "film's_largest_move_Å": 1.2}, {"top_eV": 2.11, "neighbours_at_the_top_Å": "O 2.33, Si 2.47, O 2.54, O 2.57, Si 2.69, Si 2.75", "next_site_eV": 0.76, "neighbours_there_Å": "Si 2.33, Si 2.35, Si 2.88", "guest_moves_Å": 1.2, "film's_largest_move_Å": 1.1}, {"top_eV": 2.03, "neighbours_at_the_top_Å": "O 2.39, O 2.44, O 2.45, Si 2.67, Si 2.72", "next_site_eV": 1.52, "neighbours_there_Å": "O 2.09, O 2.10", "guest_moves_Å": 2.1, "film's_largest_move_Å": 0.8, "lesser_sites_passed": 1}], "film's_bonds_changed_at_the_end": {"broken": {"Si–O": 1}, "made": {"Si–Si": 2, "Si–O": 1}}, "lasting_change_in_the_film_eV": -0.06}}, "cell 2": {"search": "255 pulls and 9 bands met 97 sites and 28 converged saddles, in 9,926 force calls, of which the last 3,758 gained little or nothing.", "barrier_eV": {"r²SCAN": 2.45, "r²SCAN+rVV10": 2.45, "PBEsol": 2.45, "HSE06": 2.27, "DD-PBE0": 2.23}, "r²SCAN": {"lowest_site": {"film's_bonds_changed": {"broken": {"Si–Si": 1}, "made": {"Si–O": 1}}, "neighbours_Å": "Si 2.28, O 2.48", "cell's_moment_μB": 0, "film's_strain_energy_eV": 3.16, "atoms_within_3.6_Å_of_the_guest_xyz": "Si -1.86 -0.48 1.23; O 2.38 -0.20 -0.67; Si 2.61 -0.78 0.90; Si 1.90 0.83 2.51; O -2.40 0.85 2.03; O 1.26 -0.15 -3.04; O -3.08 -1.14 0.34; O 0.37 -2.62 2.29; Si 2.70 -0.29 -2.29"}, "highest_top": {"distance_from_the_lowest_site_Å": 9.2, "film's_bonds_changed_since_then": {"broken": {"Si–O": 1}, "made": {"Si–Si": 1}}, "neighbours_Å": "O 2.25, O 2.55", "cell's_moment_μB": 0, "lowest_empty_level": {"over_the_film's_valence_edge_eV": 0.24, "share_on_the_guest": 0.57}, "film's_strain_energy_eV": 0.42, "atoms_within_3.6_Å_of_the_guest_xyz": "O 0.72 -1.95 -0.85; O -2.19 0.89 0.95; O 0.46 2.67 -0.63; O -2.31 0.32 -1.60; Si -3.05 0.02 -0.18; O 1.25 -0.47 -2.85; Si 0.64 -1.91 -2.51; O 2.14 -2.02 1.30; O -2.91 -1.55 0.17; Si 1.48 -3.01 0.19; Si -1.57 1.37 -2.64"}, "hops": [{"top_eV": 1.04, "neighbours_at_the_top_Å": "Si 2.32, O 2.54", "next_site_eV": 0.4, "neighbours_there_Å": "Si 2.37, Si 2.38, Si 2.92, Si 2.99", "guest_moves_Å": 1.8, "film's_largest_move_Å": 1.3}, {"top_eV": 2.15, "neighbours_at_the_top_Å": "Si 2.24, Si 2.38, Si 2.40, Si 2.66, Si 2.83", "next_site_eV": 1.25, "neighbours_there_Å": "Si 2.33, Si 2.40, Si 2.44, Si 2.50, Si 2.62", "guest_moves_Å": 3.3, "film's_largest_move_Å": 1.3, "lesser_sites_passed": 1}, {"top_eV": 1.72, "top_is": "the highest point of a pull or a band, as no saddle converged", "neighbours_at_the_top_Å": "Si 2.36, Si 2.47, Si 2.51, Si 2.53, Si 2.89", "next_site_eV": 1.2, "neighbours_there_Å": "Si 2.33, Si 2.37", "guest_moves_Å": 3.1, "film's_largest_move_Å": 1.3, "lesser_sites_passed": 1}, {"top_eV": 2.37, "neighbours_at_the_top_Å": "O 2.37, O 2.37, Si 2.69, Si 2.71", "next_site_eV": 2.12, "neighbours_there_Å": "O 2.19, O 2.20", "guest_moves_Å": 1.4, "film's_largest_move_Å": 0.9}, {"top_eV": 2.45, "neighbours_at_the_top_Å": "O 2.25, O 2.55", "next_site_eV": 2.19, "neighbours_there_Å": "O 2.20, O 2.23", "guest_moves_Å": 2.3, "film's_largest_move_Å": 0.8, "lesser_sites_passed": 1}], "film's_bonds_changed_at_the_end": {"broken": {"Si–O": 1}, "made": {"Si–Si": 1}}, "lasting_change_in_the_film_eV": -2.58}}}, "doubts": ["Some of these results are doubtful; see the notes after them."], "notes_on_the_results": {"doubts": ["In the single step over the highest top in cell 1, one of the film's atoms moves 1.2 Å, and the guest only 0.1 Å. That may be what frees the guest, or a lower chain may avoid it."]}, "run_times": ["further relaxations at one charge, in r²SCAN at the searches' cutoff, in our DFT code, 2 runs (111 atoms): 93 to 94 s each on one H100.", "a stretch of the search for hops, in r²SCAN at the searches' cutoff, in our DFT code, 3 runs (111 atoms): 346 to 1,090 s each on one H100.", "searches for saddles and their ends with a learned potential, and not DFT, 2 runs (111 atoms): 381 to 553 s each on one shared H100.", "saddles from proposed paths, in r²SCAN at the searches' cutoff, in our DFT code (111 atoms): 121 s on one H100.", "bands that could complete a lower chain, in r²SCAN at the searches' cutoff, in our DFT code (111 atoms): 76 s on one H100.", "single points in r²SCAN, with the search for lower states, in our DFT code, 8 runs (110 to 111 atoms): 65 to 699 s each on 8 vCPUs (AMD EPYC 9755).", "single points in r²SCAN, then r²SCAN+rVV10, then PBEsol, with the search for lower states, in our DFT code, 5 runs (111 atoms): 110 to 250 s each on 8 vCPUs (AMD EPYC 9755).", "single points in HSE06, then DD-PBE0, with the search for lower states, in our DFT code, 4 runs (111 atoms): 245 to 1,289 s each on 16 vCPUs (Intel Xeon 6975P-C, Intel Xeon Platinum 8488C).", "relaxations of the film with the guest taken out, in r²SCAN at the searches' cutoff, in our DFT code, 2 runs (110 atoms): 163 to 236 s each on 4 vCPUs (AMD EPYC 9755).", "single points in HSE06, then DD-PBE0, with the search for lower states, in our DFT code (111 atoms): 15 s on one H100."]}